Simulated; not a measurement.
{"film": "amorphous InGaZnO₄ of low density (5.53 g/cm³)", "defect": "one H in an oxygen vacancy", "method": "Plane-wave PAW DFT in VASP 6.6.1, with the potentials In_d, Ga_d_GW, Zn, O and H, at 450 eV, in a periodic amorphous cell of about 72 metal atoms, made self-consistent at the one k-point (¼, ¼, ¼). Each run begins with a rough one in PBEsol, which in a charged cell gives a BRMIX warning, as it starts from neutral atoms. Every run is a single point at a structure that r²SCAN relaxed in our DFT code, in a cell that a learned potential had quenched. A defect's structure is a minimum from a search about one site. It needn't be the lowest there, nor its charge the stable one. The cell has one defect for about 100 O, and a uniform background cancels any charge. Its O are matched to the perfect film's by the least movement, which also names any vacant site, and a distance from the defect is from the nearest of that site and its H. r²SCAN and LAK are meta-GGAs, and HSE06 is a screened hybrid. A shift is a core electron's binding energy, as XPS sees it, less its element's mean in the perfect cell. An initial-state shift has no hole, and is that of the depth of r²SCAN's 1s level, for the metals too. A shift with the hole comes from the cost in total energy of taking an electron from one atom's O 1s, In 3d, Ga 2p or Zn 2p shell and out of the cell, while the valence electrons relax, without spin, and the atoms and the other core electrons are held. That cost less the 1s level's depth is set against its mean over eight O, or two atoms of that metal, drawn at random from the perfect cell, and the difference is added to the initial-state shift. A defect's cell is aligned with the perfect one on the levels of the half of the atoms that lie furthest from the defect. The atoms described are any hydroxyl's O, the nearest metal to any H on metal and, where electrons are trapped, the nearby metal or pair of metals whose spheres gain most s electrons in r²SCAN. Beside an H, those must also match the metals that hold the electrons in our DFT code. If that leaves no O or no metal, the most changed one is added, which is that within 4 Å whose 1s level the defect moves most, up or down. In, Ga and Zn count as bonded to O within 2.65, 2.35 and 2.5 Å, and to H within 2.45, 2.2 and 2.25, and H to O within 1.3.", "film's_making": "The film is modelled by 8 cubic, periodic and stoichiometric cells of 168 atoms, with no surface and no hydrogen of their own. A learned potential cooled each from a melt, at 10 K/ps from 1,900 to 700 K, in a swollen box that it then released, which left it less dense, with wider voids. r²SCAN relaxed the cells to zero pressure, though a cube keeps a shear stress of about 1 GPa, and aged them: it put a vacancy (neutral, and +2) or a proton at each O, or a hydride beside each metal atom, relaxed, undid that and relaxed again, and kept any form that was over 0.04 eV lower with no O–O or metal–metal bond. A wider search can still find lower ones. A sputtered or ALD film isn't made so, and its structure may differ.", "known_errors": "An initial-state shift can have the wrong sign beside a defect: in our first 450 or so defects, r²SCAN's hole added 0.4 to 1.0 eV at a hydroxyl, and took 0.3 to 1.0 eV from a metal with trapped electrons, 0.2 ± 0.1 from a hydride's metal and 0.1 ± 0.2 from an O beside a vacancy. Beside a charged defect that was alone, with no free carriers, the shifts would be roughly 0.2 eV higher for each positive charge and lower for each negative one, which can be 100% of them, and that isn't added. The few drawn atoms leave the zero of the shifts with a hole unsure by about 0.04 eV, or 8% of a shift of 0.5 eV. In five defects' cells, a cutoff of 600 eV or four k-points moved r²SCAN's shifts by at most 0.01 eV, or 2% of their mean size. Between gases, such shifts were within about 5% of those of PySCF with all electrons, though each metal had only two or three gases. No larger cell was tried, and no second code has repeated a film.", "lab_check": "Against hydroxyls' measured O 1s shifts in eight crystalline hydroxides and oxyhydroxides, r²SCAN's were 14% (0.16 eV) off on average, mostly too small, which passes our bar of 25%. LAK's and HSE06's were 12% off. In amorphous InGaZnO₄, ZnGa₂O₄ and ZnAl₂O₄, seven separations of O 1s from a metal's line, less the same in that metal's own oxide, were 92% (0.23 eV) off in r²SCAN, which misses that bar, though the sources themselves scatter by 0.1 to 0.3 eV. The shifts of metal–metal bonds in GaSe and InSe had the right sign and were 33% too small, but are too few for a test. No shift at a vacancy or a hydride was checked.", "series": "XPS shifts: single H atoms in oxygen vacancies in amorphous InGaZnO₄ of low density (5.53 g/cm³)", "cell": {"name": "cell 6, site 164", "atoms_with_no_defect": "In24 Ga24 Zn24 O96", "side_Å": 13.27, "film's_density_g/cm³": 5.53}, "charge": "+1", "hydrogen_is": "H on metal", "metals_about_the_vacant_site_in_the_perfect_film": "InGaZn2", "atoms_within_4_Å_of_the_defect_or_described_below,_by_their_numbers_in_this_cell,_xyz_in_Å": "the vacant site: -0.33 -0.16 0.22; H 167: 0.00 0.00 0.00; Ga 43: 1.30 -1.07 0.15; Zn 69: -0.41 0.84 -1.50; In 7: -1.64 1.44 1.28; O 166: -0.50 -2.57 0.10; Zn 53: -2.15 -1.89 0.92; O 87: 2.62 0.19 0.57; O 108: -1.88 1.84 -0.73; O 93: 1.46 -1.83 -1.55; O 113: -2.34 -0.33 2.18; O 129: 0.17 2.35 1.58; O 143: -3.07 -1.23 -0.73; O 80: 0.89 1.89 -2.36; O 119: -1.22 -0.15 -2.96; In 17: 2.19 2.09 1.28; O 154: 1.95 -2.40 1.23; Ga 32: 0.13 -3.16 -1.54; Ga 34: -2.40 -1.48 -2.42", "atoms": [{"line": "O 1s of atom 166", "is": "the most changed O within 4 Å", "neighbours_(and_how_many_O_each_metal_has)": "Ga at 1.85 Å (4 O), Zn at 1.96 Å (4 O), In at 2.18 Å (5 O), Ga at 2.34 Å (4 O)", "from_the_defect_Å": 2.41, "in_the_perfect_film": "Ga at 1.81 Å (4 O), Zn at 1.94 Å (5 O), In at 2.12 Å (5 O)", "moved_from_there_Å": 0.55, "initial-state_shift_in_r²SCAN_eV": 0.16, "of_which_the_change_from_the_perfect_film_eV": 0.53, "shift_with_the_hole_eV": {"r²SCAN": 0.08, "LAK": 0.09, "HSE06": 0.1}}, {"line": "Ga 2p of atom 43", "is": "the nearest metal to an H on metal", "neighbours": "O at 1.83, 1.87, 1.88 and 2.34 Å; H at 1.69 Å; nearest metal Ga at 2.93 Å", "from_the_defect_Å": 1.69, "in_the_perfect_film": "O at 1.83, 1.83, 1.85 and 1.90 Å; nearest metal Ga at 3.07 Å", "moved_from_there_Å": 0.14, "initial-state_shift_in_r²SCAN_eV": 0.58, "of_which_the_change_from_the_perfect_film_eV": 0.56, "shift_with_the_hole_eV": {"r²SCAN": 0.38, "LAK": 0.42, "HSE06": 0.4}}], "other_atoms_within_4_Å": {"columns": "the atom (and its neighbours), its distance from the defect in Å, its initial-state shift in r²SCAN, and the change in that from the perfect film, in eV", "rows": ["Zn 69 (3 O and 1 H, was 4 O) 1.77 0.66 0.87", "In 7 (4 O, was 5 O) 2.33 0.62 0.56", "Zn 53 (4 O, was 5 O) 2.61 0.26 0.37", "O 87 (In2Ga) 2.69 0.21 0.03", "O 108 (InGaZn) 2.71 0.27 0.51", "O 93 (Ga3) 2.81 0.53 0.05", "O 113 (In2Zn2) 2.82 0.75 0.38", "O 129 (In2Zn) 2.84 0.35 0.27", "O 143 (InGaZn) 3.09 0.14 0.16", "O 80 (GaZn2) 3.15 -0.02 0.11", "O 119 (Ga2Zn) 3.20 0.28 0.16", "In 17 (4 O) 3.28 0.21 0.07", "O 154 (In2Ga) 3.33 0.03 0.06", "Ga 32 (4 O) 3.50 0.45 0.24", "Ga 34 (4 O) 3.60 0.07 0.10"]}, "initial-state_shifts_in_r²SCAN_of_the_cell's_95_O": {"mean_change_from_the_perfect_film_of_the_10_within_4_Å_eV": 0.23, "greatest_eV": {"here": 0.93, "at_the_same_sites_in_the_perfect_film": 0.86}, "number_over_+0.8_eV": {"here": 3, "at_the_same_sites_in_the_perfect_film": 1}}, "rough_addition_to_the_shifts_beside_the_defect_if_it_were_alone,_with_no_background_or_free_carriers,_as_a_point_charge_in_the_film's_calculated_static_permittivity_eV": 0.23, "mean_seconds_for_one_hole_on_16_vCPUs,_with_the_last_two_starting_from_r²SCAN's_orbitals": {"the start in PBEsol": 284, "r²SCAN": 424, "LAK": 535, "HSE06": 2864}, "run_times": ["r²SCAN ground state, with core levels and field gradients, in VASP, 2 runs (168 atoms): 825 to 847 s each on 16 vCPUs (AMD EPYC, Intel Xeon).", "single points with a core hole in r²SCAN, then LAK, then HSE06, in VASP, 2 runs (168 atoms): 3,960 to 4,259 s each on 16 vCPUs (AMD EPYC, Intel Xeon).", "LAK ground state, with core levels and field gradients, in VASP (168 atoms): 981 s on 16 vCPUs (AMD EPYC).", "HSE06 ground state, with core levels and field gradients, in VASP (168 atoms): 3,416 s on 16 vCPUs (Intel Xeon)."]}